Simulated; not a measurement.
{"formula": "SrMoO3", "space_group": "C2/m", "property": "shifts of the vibrations at Γ with pressure", "method": {"name": "harmonic modes at Γ, from force constants by displacements in r²SCAN+U, in cells with 2% less and more volume, with the shape and atoms relaxed, in the same magnetic order", "program": "The DFT code, with our own scripts for the modes and their slopes", "known_error": "We haven't tested a magnet's slopes against measurement, but in 14 insulators without moments, half of 62 measured slopes, all under 10 cm⁻¹ per GPa, were met within 0.4."}, "notes": ["A Grüneisen parameter is −d ln ν/d ln V, and a slope is that times the frequency over the bulk modulus, both at zero pressure and 0 K.", "In our tests, two codes' Grüneisen parameters differed by up to 0.15 for lines above 170 cm⁻¹, and mostly by up to 0.4 for those from 90 to 150, and none under 90 was compared. For a line near 90 cm⁻¹ that pressure softens fast, they were −5.9 and −4.4.", "Polar modes are taken at their transverse frequencies.", "The cell's angles change too, so the axes' changes needn't add up to the volume's.", "Wavevectors q are in the reciprocal axes of the conventional cell.", "The remaining notes are on the crystal's structure and ground state.", "The gap in r²SCAN+U may be too narrow, but a U on Mo or W can also open a gap in a crystal that is really a metal.", "r²SCAN+U can choose the wrong magnetic order, or give one to a crystal that really has none.", "With a U, an order of the d orbitals can distort a crystal far more than it really does."], "caution": "The crystal's structure or ground state is in some doubt; see the notes after the results.", "structure": {"cell": {"a": 7.874, "b": 8.086, "c": 5.596, "beta": 133.94}, "sites": [["Sr", "4i", 0.2489, 0, 0.4986], ["Mo", "4e", 0.25, 0.25, 0], ["O", "4g", 0, 0.2223, 0], ["O", "4h", 0, 0.2142, 0.5], ["O", "4i", 0.3062, 0, 0.0582]], "relaxed_in": "r²SCAN+U (U = 2.7 eV on Mo)", "starting_structure": "a calculated one from the Materials Project"}, "values": {"highest_mode_slope_cm-1_per_GPa": 23.8, "highest_mode_gruneisen_parameter": 3.16, "least_gruneisen_parameter_of_modes_from_50_cm-1": null, "modes": [{"frequency_cm-1": 59, "symmetry": "Bg", "allowed_in": "Raman", "gruneisen_parameter": 7.1, "slope_cm-1_per_GPa": 2.4, "kinetic_energy_and_motion": "O 100%"}, {"frequency_cm-1": 64, "symmetry": "Ag", "allowed_in": "Raman", "gruneisen_parameter": null, "slope_cm-1_per_GPa": null, "kinetic_energy_and_motion": "O 91%"}, {"frequency_cm-1": 124, "symmetry": "Bu", "allowed_in": "infrared", "gruneisen_parameter": 3.7, "slope_cm-1_per_GPa": 2.6, "kinetic_energy_and_motion": "Sr 61%, Mo 21%, O 17%"}, {"frequency_cm-1": 127, "symmetry": "Ag", "allowed_in": "Raman", "gruneisen_parameter": 4.1, "slope_cm-1_per_GPa": 3.0, "kinetic_energy_and_motion": "Sr 89%"}, {"frequency_cm-1": 131, "symmetry": "Bg", "allowed_in": "Raman", "gruneisen_parameter": 2.6, "slope_cm-1_per_GPa": 2.0, "kinetic_energy_and_motion": "Sr 100%"}, {"frequency_cm-1": 138, "symmetry": "Au", "allowed_in": "infrared", "gruneisen_parameter": 3.2, "slope_cm-1_per_GPa": 2.5, "kinetic_energy_and_motion": "Sr 62%, Mo 23%, O 15%"}, {"frequency_cm-1": 143, "symmetry": "Ag", "allowed_in": "Raman", "gruneisen_parameter": 1.8, "slope_cm-1_per_GPa": 1.4, "kinetic_energy_and_motion": "Sr 90%"}, {"frequency_cm-1": 155, "symmetry": "Bu", "allowed_in": "infrared", "gruneisen_parameter": 3.3, "slope_cm-1_per_GPa": 3.0, "kinetic_energy_and_motion": "Sr 62%, Mo 27%"}, {"frequency_cm-1": 195, "symmetry": "Ag", "allowed_in": "Raman", "gruneisen_parameter": 2.45, "slope_cm-1_per_GPa": 2.7, "kinetic_energy_and_motion": "O 90%"}, {"frequency_cm-1": 268, "symmetry": "Bu", "allowed_in": "infrared", "gruneisen_parameter": 0.67, "slope_cm-1_per_GPa": 1.0, "kinetic_energy_and_motion": "O 92%"}, {"frequency_cm-1": 283, "symmetry": "Au", "allowed_in": "infrared", "gruneisen_parameter": 0.52, "slope_cm-1_per_GPa": 0.8, "kinetic_energy_and_motion": "O 70%, Mo 30%"}, {"frequency_cm-1": 299, "symmetry": "Bu", "allowed_in": "infrared", "gruneisen_parameter": 1.42, "slope_cm-1_per_GPa": 2.5, "kinetic_energy_and_motion": "Mo 75%, O 24%"}, {"frequency_cm-1": 314, "symmetry": "Au", "allowed_in": "infrared", "gruneisen_parameter": 0.88, "slope_cm-1_per_GPa": 1.6, "kinetic_energy_and_motion": "Mo 98%"}, {"frequency_cm-1": 315, "symmetry": "Au", "allowed_in": "infrared", "gruneisen_parameter": 1.2, "slope_cm-1_per_GPa": 2.2, "kinetic_energy_and_motion": "Mo 68%, O 32%"}, {"frequency_cm-1": 318, "symmetry": "Bu", "allowed_in": "infrared", "gruneisen_parameter": 1.11, "slope_cm-1_per_GPa": 2.0, "kinetic_energy_and_motion": "O 63%, Mo 37%"}, {"frequency_cm-1": 331, "symmetry": "Bu", "allowed_in": "infrared", "gruneisen_parameter": 1.39, "slope_cm-1_per_GPa": 2.6, "kinetic_energy_and_motion": "O 89%"}, {"frequency_cm-1": 340, "symmetry": "Bu", "allowed_in": "infrared", "gruneisen_parameter": 1.49, "slope_cm-1_per_GPa": 2.9, "kinetic_energy_and_motion": "O 69%, Mo 31%"}, {"frequency_cm-1": 345, "symmetry": "Ag", "allowed_in": "Raman", "gruneisen_parameter": 0.25, "slope_cm-1_per_GPa": 0.5, "kinetic_energy_and_motion": "O 99%"}, {"frequency_cm-1": 347, "symmetry": "Au", "allowed_in": "infrared", "gruneisen_parameter": 0.65, "slope_cm-1_per_GPa": 1.3, "kinetic_energy_and_motion": "O 66%, Mo 34%"}, {"frequency_cm-1": 380, "symmetry": "Ag", "allowed_in": "Raman", "gruneisen_parameter": 1.01, "slope_cm-1_per_GPa": 2.2, "kinetic_energy_and_motion": "O 100%"}, {"frequency_cm-1": 406, "symmetry": "Bg", "allowed_in": "Raman", "gruneisen_parameter": 0.61, "slope_cm-1_per_GPa": 1.4, "kinetic_energy_and_motion": "O 100%"}, {"frequency_cm-1": 538, "symmetry": "Au", "allowed_in": "infrared", "gruneisen_parameter": 2.62, "slope_cm-1_per_GPa": 8.1, "kinetic_energy_and_motion": "O 95%; stretches Mo–O"}, {"frequency_cm-1": 540, "symmetry": "Bu", "allowed_in": "infrared", "gruneisen_parameter": 2.35, "slope_cm-1_per_GPa": 7.3, "kinetic_energy_and_motion": "O 96%; stretches Mo–O"}, {"frequency_cm-1": 595, "symmetry": "Bu", "allowed_in": "infrared", "gruneisen_parameter": 1.9, "slope_cm-1_per_GPa": 6.5, "kinetic_energy_and_motion": "O 95%; stretches Mo–O"}, {"frequency_cm-1": 646, "symmetry": "Bg", "allowed_in": "Raman", "gruneisen_parameter": 1.45, "slope_cm-1_per_GPa": 5.4, "kinetic_energy_and_motion": "O 100%; stretches Mo–O"}, {"frequency_cm-1": 689, "symmetry": "Bg", "allowed_in": "Raman", "gruneisen_parameter": 1.78, "slope_cm-1_per_GPa": 7.0, "kinetic_energy_and_motion": "O 100%; stretches Mo–O"}, {"frequency_cm-1": 1316, "symmetry": "Bg", "allowed_in": "Raman", "gruneisen_parameter": 3.16, "slope_cm-1_per_GPa": 23.8, "kinetic_energy_and_motion": "O 100%; stretches Mo–O"}], "bulk_modulus_GPa": 174, "percent_change_of_axes_for_1_percent_of_volume": {"a": 0.3, "b": 0.44, "c": 0.37}}, "ground_state": {"method": "r²SCAN+U", "program": "dft", "energy_above_hull_meV_per_atom": 9, "magnetic_order": "antiferromagnetic"}, "notes_on_the_results": {"notes": ["The line at 64 cm⁻¹ moves too unevenly on the two sides to have a single slope. Squeezing and stretching give Grüneisen parameters of 12.21 and 2.80. Any other figure for such a line is the mean of the two sides', and counts as no value.", "Its harmonic spectrum, by frozen waves, has a mode of 1611i cm⁻¹ at q = (0, 0, 1/2), so the crystal may distort at 0 K, and all of this is for the undistorted structure. With a Hubbard U, so large an imaginary mode, beside unusually noisy force constants, probably means that the electrons' calculated state is itself unstable, or nearly so, to an order of charges or orbitals that its cell or symmetry leaves out. It then doesn't show that the real crystal distorts. The numbers here are for that same state, and may be far off.", "The remaining notes are on the crystal's structure and ground state.", "The crystal's relaxation began in space group Imma with 10 atoms in the primitive cell, and didn't keep that symmetry.", "The crystal lies 9 meV per atom above another structure of this formula, one from the Materials Project in space group P-1.", "Against the structure on which the magnetic orders were first compared, the lowest one's relaxation strains the crystal by up to 1.3% and shifts atoms by up to 0.09 Å."]}, "run_times": {"this_property": ["r²SCAN+U relaxation in a fixed cell, 9 runs (20 atoms, 150 k-points, spin-polarised): from 14 s (1 step) to 44 s (5 steps) on 16 vCPUs (AMD EPYC), summing to 4.5 min.", "r²SCAN+U finite-difference Γ-point phonons with their ground state, 4 runs (20 atoms, spin-polarised): from 46 min (96 k-points) to 1.9 h (360 k-points) on 16 vCPUs (AMD EPYC), summing to 6.4 h.", "Together these used 104 vCPU-hours."]}}